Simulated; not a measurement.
{"formula": "K3VTe4", "space_group": "I-43m", "property": "effective masses", "method": {"name": "r²SCAN+rVV10 without spin–orbit coupling or phonons, as the bare bands' conductivity masses, averaged over each edge's carriers at 300 K", "program": "The DFT code and BoltzTraP2 26.3.1", "known_error": "In our tests against HSE06 with spin–orbit coupling, r²SCAN's mean masses were 8% off for the electrons of 12 semiconductors and 13% off for the holes of nine, which were mostly too light."}, "notes": ["The distance to the next band is the least at one k-point, among the states within 0.1 eV of the edge.", "Spin–orbit coupling on its heavy atoms can change the masses markedly.", "Spin–orbit coupling splits a degenerate valence top, and in our tests on nine cubic crystals made the holes' density-of-states mass 1.8 times lighter.", "The remaining notes are on the crystal's structure and ground state.", "Without spin–orbit coupling, a narrow gap in r²SCAN+rVV10 of a compound of Sb, Te, Hg or Tl can be too wide as well as too narrow.", "With spin–orbit coupling a gap in r²SCAN+rVV10 is usually too narrow, so it needn't be nearer the real one than the gap without."], "values": {"electron_mass_mₑ": 1.1, "electron_density_of_states_mass_mₑ": 1.7, "effective_density_of_conduction_states_at_300_K_per_cm3": 5.5e+19, "conduction_bottom_at": "H", "distance_to_the_next_conduction_band_eV": 0.0, "hole_mass_mₑ": 0.75, "hole_density_of_states_mass_mₑ": 1.6, "effective_density_of_valence_states_at_300_K_per_cm3": 4.9e+19, "valence_top_at": "H", "distance_to_the_next_valence_band_eV": 0.0}, "structure": {"cell": {"a": 8.365}, "sites": [["K", "6b", 0, 0.5, 0.5], ["V", "2a", 0, 0, 0], ["Te", "8c", 0.1736, 0.1736, 0.1736]], "relaxed_in": "r²SCAN+rVV10", "starting_structure": "a calculated one, made by putting other elements into a structure from the Materials Project or the Crystallography Open Database and relaxing it with the learned potential PET-OMat"}, "ground_state": {"method": "r²SCAN+rVV10", "program": "dft", "energy_above_hull_meV_per_atom": 51, "magnetic_order": "none"}, "notes_on_the_results": {"notes": ["Two bands meet at the conduction bottom, to within 5 meV.", "Three bands meet at the valence top, to within 5 meV.", "The remaining notes are on the crystal's structure and ground state.", "Another structure of this formula, one from Alexandria in space group Pnma, lies 34 meV per atom below the crystal."]}, "run_times": {"this_property": ["r²SCAN+rVV10 single point with band energies, 3 runs (8 atoms, 5×5×5 k-mesh): from 20 s (bands at 16 k-points) to 38 s (bands at 55 k-points) on 4 vCPUs (Intel Xeon), summing to 85 s.", "r²SCAN+rVV10 single point with band energies, 3 runs (8 atoms, 5×5×5 k-mesh): from 6 s (bands at 60 k-points) to 26 s (bands at 320 k-points) on 16 vCPUs, summing to 44 s.", "BoltzTraP2, band interpolation and Boltzmann transport (8 atoms, 5 bands, 134 irreducible k-points): 6 s on 4 vCPUs (Intel Xeon).", "Together these used 18 vCPU-minutes."]}}